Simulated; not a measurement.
{"formula": "Cu2CdGeSe2S2", "space_group": "Fmm2", "property": "point defect", "of": {"defect": "In on Cd's site"}, "method": {"name": "HSE06 supercell at one k-point, with the atoms held where r²SCAN left them after a search in PBEsol, and corrected for its size", "program": "VASP 6.6.1, with our DFT code for the band gap and the permittivities, and pydefect 0.10.1 for the correction"}, "notes": ["Only the nearest neighbours are listed, so longer bonds may be left out.", "A shallow level's depth isn't the hybrid's own, since the model takes its mass and permittivity from the study in r²SCAN.", "The remaining notes are on the crystal's structure and ground state.", "r²SCAN puts Cu's and Ag's filled d levels too high, so such a compound's gap is typically 0.6 to 1.1 eV too narrow, and can close."], "caution": "Some of these results are doubtful; see the notes after them.", "values": {"host_band_gap_eV": 1.22, "stable_charges": [1, 0], "transition_levels": [{"charges": "+1/0", "above_valence_band_eV": 1.21, "below_conduction_band_eV": 0.01, "kind": "shallow donor"}]}, "structure": {"cell": {"a": 7.944, "b": 7.976, "c": 10.792}, "sites": [["Cu", "8b", 0.25, 0.25, 0], ["Cd", "4a", 0, 0, 0.228], ["Ge", "4a", 0, 0, 0.7329], ["Se", "8c", 0, 0.2324, 0.8714], ["S", "8d", 0.2248, 0, 0.6024]], "relaxed_in": "r²SCAN", "starting_structure": "a calculated one from the Open Quantum Materials Database"}, "ground_state": {"method": "r²SCAN", "program": "our DFT code", "energy_above_hull_meV_per_atom": 16, "magnetic_order": "none"}, "notes_on_the_results": {"notes": ["Charges from +1 to −1 were calculated, in a supercell of 48 atoms whose images lie 10.4 Å apart. There, at one mean-value k-point, away from Γ, VASP relaxed eleven defect structures with PBEsol, and then, with r²SCAN, the best at each charge that the defect held. A relaxation stops, often at its first step in the second functional, once it is predicted to gain under 4 meV more in the first or 8 meV in the second, and that gain is counted. One that runs out of steps may have up to 50 meV left. The size correction (after Kumagai and Oba) uses a static permittivity of 11.3 to 11.8 by axis, from our DFT code's perturbation theory with r²SCAN. That functional gives this crystal a direct gap of only 0.48 eV, so the permittivity is a rough one, from a coarse k-mesh that avoids the points of high symmetry.", "VASP then ran HSE06 on two of the defect's structures and on the perfect cell, with the atoms held. Those are the states that were stable in r²SCAN or might become so, and the hybrid hasn't tested any other charge. The valence-band top is the perfect cell's highest level, moved by r²SCAN's step from its k-point to the true top, and the gap of 1.2 eV is HSE06's by our DFT code.", "As the Fermi level rises through the gap, the defect's charge goes from +1 to 0. (+1/0) is shallow: no deeper state of its electron was found, and a hydrogen-like model with a calculated band mass of 0.13 free-electron masses binds it by roughly 0.013 eV. No negative state was found to be stable in the gap.", "Counting from the valence-band top, the study from r²SCAN's energies, in the same gap, has (+1/0) shallow, about 0.013 eV from the conduction-band bottom by a hydrogen-like model.", "At a charge of +1, it has 2 S at 2.54 Å and 2 Se at 2.62 Å, where Cd had 2 S at 2.57 Å and 2 Se at 2.64 Å."], "on_the_method": {"known_error": "Twenty donors' levels were 0.13 eV from measured ones on average, but the eight deeper than 0.1 eV were 0.3 off and the worst 1.2."}}, "run_times": {"this_property": ["Our DFT code, r²SCAN single point (8 atoms, 4×4×4 k-mesh): 10 s on 4 vCPUs (Intel Xeon).", "Our DFT code, HSE06 single point with band energies (8 atoms, 5×5×5 k-mesh, bands at 2 k-points): 1.7 min on 16 vCPUs (Intel Xeon).", "Our DFT code, r²SCAN single point with band energies (8 atoms, 5×5×5 k-mesh, bands at 4 k-points): 13 s on 4 vCPUs (Intel Xeon).", "Our DFT code, r²SCAN DFPT permittivity and Born charges with their ground state (8 atoms, 4×4×4 k-mesh): 14 min on 4 vCPUs (Intel Xeon).", "Our DFT code, r²SCAN DFPT Γ-point phonons with their ground state (8 atoms, 4×4×4 k-mesh): 67 s on 16 vCPUs (Intel Xeon).", "pydefect, finite-size charge corrections, 11 runs: 2 to 3 s each on 4 vCPUs, summing to 25 s.", "Its runs, timed or not, include those on the perfect crystal, and the semilocal search for the defect's structures."]}}